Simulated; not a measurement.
{"formula": "SrCa5Mn4Ga2O16", "space_group": "Pm", "property": "orbital make-up of the electronic states", "method": {"name": "r²SCAN+U (U = 1.7 eV on Mn), with Löwdin's projections of the states", "program": "our DFT code", "known_error": "In our tests on eleven compounds of Cr to Ni, VASP's U, which acts on other orbitals than our DFT code's, gave the d states 1 to 9 points more of the valence edge, in one made the lowest empty state another band's, and moved the d states' centre up by up to 0.4 eV and the anion's p down by up to 0.6 in the five where those were compared, while another choice of orbitals often changes a share by 10 to 60% of itself."}, "notes": ["Our DFT code projects the states on free atoms' orbitals, made orthogonal by Löwdin's method, and our own script averages over energy, so counts and shares are approximate.", "A shell's centre is the mean energy of the middle 80% of its filled states, over all its element's atoms, and its marks are the means around their 10% and 90% points. Its count includes its share of the bonds, so a formally empty shell has one too.", "What a shell has below the lowest energy that is counted, as in the 2s bands of N, O and F, is left out, so its count can be short.", "Energies are from the Fermi level, and states are counted down to −12 eV, or −17 for Ga 4s. A shell may have gaps between its marks, so its centre is a mean and needn't be a level. Weight in a distant band can pull a mark far out, and the centre too.", "The U lowers the filled states of the shell that it acts on and raises the empty ones, so these figures depend on its size.", "Densities of states are of both spins, and are converged to about 5%, except beside narrow peaks and in dips. Those at the Fermi level are averaged over about 0.1 eV, so beside a steep edge they take in its tail.", "The rest of the states lies in shells that aren't named, such as most elements' outer s, or in no orbital, as between the atoms. Most metals' empty p shells aren't projected on, so their neighbours' counts and shares take in part of that weight.", "The empty d shells of Sr and Ca are projected on for the shares, and not for the counts.", "The d shells of Sr and Ca are wide enough to take in part of the neighbours' states, so their weight at the Fermi level can be too high.", "The remaining notes are on the crystal's structure and ground state.", "r²SCAN+U can choose the wrong magnetic order, or give one to a crystal that really has none."], "caution": "The crystal's structure or ground state is in some doubt; see the notes after the results.", "structure": {"cell": {"a": 5.369, "b": 11.017, "c": 5.535, "beta": 89.95}, "sites": [["Sr", "1a", 0.0028, 0, -0.0003], ["Ca", "1a", 0.4977, 0, 0.4859], ["Ca", "2c", 0.0189, 0.31, 0.0257], ["Ca", "2c", 0.5174, 0.3088, 0.4684], ["Mn", "2c", 0.0054, 0.1714, 0.502], ["Mn", "2c", 0.5061, 0.1713, 0.9897], ["Ga", "1b", 0.0587, 0.5, 0.5702], ["Ga", "1b", 0.5587, 0.5, 0.922], ["O", "1a", 0.0077, 0, 0.5496], ["O", "1a", 0.5049, 0, 0.9233], ["O", "1b", 0.407, 0.5, 0.6173], ["O", "1b", 0.9073, 0.5, 0.8756], ["O", "2c", 0.2581, 0.1564, 0.249], ["O", "2c", 0.2597, 0.1975, 0.7408], ["O", "2c", 0.4792, 0.356, 0.0645], ["O", "2c", 0.7498, 0.1556, 0.2514], ["O", "2c", 0.7616, 0.1983, 0.755], ["O", "2c", 0.9792, 0.3561, 0.428]], "relaxed_in": "r²SCAN+U (U = 1.7 eV on Mn)", "starting_structure": "a calculated one from the Materials Project"}, "values": {"filled_shells": {"Mn 3d": {"electrons_per_atom": 4.9, "centre_eV": -4.46, "lower_mark_eV": -6.2, "upper_mark_eV": -1.5}, "Ga 4s": {"electrons_per_atom": 0.5, "centre_eV": -7.07, "lower_mark_eV": -7.7, "upper_mark_eV": -5.1}, "Ga 4p": {"electrons_per_atom": 0.8, "centre_eV": -4.79, "lower_mark_eV": -6.1, "upper_mark_eV": -3.1}, "O 2p": {"electrons_per_atom": 5.1, "centre_eV": -3.49, "lower_mark_eV": -5.9, "upper_mark_eV": -1.7}}, "states_at_the_fermi_level_per_eV_per_atom": 0.098, "mean_states_per_eV_per_atom_in_ranges_from_the_fermi_level": {"−1.5 to 0 eV": 0.082, "−0.3 to 0 eV": 0.095, "0 to 0.3 eV": 0.09, "0 to 1.5 eV": 0.071}, "shares_at_the_fermi_level_percent": {"Mn 3d": 54, "O 2p": 36, "Ga 4p": 1, "Ca 3d": 1, "the rest": 8}, "states_at_the_fermi_level_per_eV_per_atom_of_its_element": {"Sr 4d": 0.004, "Ca 3d": 0.004, "Mn 3d": 0.37, "Ga 4s": 0.004, "Ga 4p": 0.009, "O 2p": 0.063}}, "ground_state": {"method": "r²SCAN+U", "program": "our DFT code", "energy_above_hull_meV_per_atom": 2, "magnetic_order": "ferromagnetic", "kind_of_order_is_decided_in_this_method": false}, "notes_on_the_results": {"notes": ["Within 1.5 eV of the Fermi level the density of states, per eV and atom and averaged over about 0.1 eV, is highest (0.69) at the lower end of that range. Unaveraged, it is under 0.002, as in a gap or a very light band, from about −1.18 to −0.93 eV.", "The remaining notes are on the crystal's structure and ground state.", "The magnetic order is undecided, since the lowest states are too close to rank with confidence.", "The electrons with a U may settle in several states, and this is the lowest that a search found in this cell.", "The crystal comes out as a metal with its U, which suits insulators: a U favours moments, and an order of charges or orbitals that would open a gap can be missed."]}, "run_times": {"this_property": ["Our DFT code, r²SCAN+U single point with density of states, 2 runs (28 atoms, 196 k-points, 864-point k-mesh for the density of states, spin-polarised): 8.6 to 11 min each on 16 vCPUs (AMD EPYC).", "Of these, the runs added for the analysis of the shells (methods run: r²SCAN+U) used 2.3 vCPU-hours.", "Of these, the runs added for the analysis of the Fermi level (methods run: r²SCAN+U) used 2.9 vCPU-hours.", "A calculation may also rest on runs that weren't added for it."]}}